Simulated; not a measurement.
{"formula": "NaC2O2", "space_group": "P2_1/c", "property": "Bader charges", "method": {"name": "r²SCAN, with Bader's analysis of the density", "program": "our DFT code", "known_error": "In our tests on over 100 crystals, our DFT code's and VASP's mean charges of an element differed by 0.01 e in the median, and by about 0.3 e at most, in perchlorates, where our DFT code's match a calculation with all the electrons."}, "notes": ["A Bader charge is not an oxidation state: in a salt it's usually smaller, and in an alloy it also counts how the atoms share the space.", "Our own script averages the atoms' charges, and gives any maximum of the density on a bond between two like atoms of a non-metal or metalloid to those atoms.", "The remaining notes are on the crystal's structure and ground state.", "The gap in r²SCAN is typically 20 to 30% too narrow, by our tests."], "values": {"mean_charges_e": {"Na": 0.9, "C": 0.86, "O": -1.31}, "mean_basin_volumes_Å3": {"Na": 8.8, "C": 7.2, "O": 18.7}}, "structure": {"cell": {"a": 3.476, "b": 6.79, "c": 10.266, "beta": 91.38}, "sites": [["Na", "4e", 0.2098, 0.0614, 0.3492], ["C", "4e", 0.3884, 0.6418, 0.4999], ["C", "4e", 0.4009, 0.0193, 0.9047], ["O", "4e", 0.2595, 0.6865, 0.0048], ["O", "4e", 0.2846, 0.0507, 0.79]], "relaxed_in": "r²SCAN", "starting_structure": "a calculated one from the Materials Project"}, "ground_state": {"method": "r²SCAN", "program": "our DFT code", "energy_above_hull_meV_per_atom": 265, "magnetic_order": "none"}, "run_times": {"this_property": ["Our DFT code, r²SCAN single point with Bader charges (20 atoms, 168 k-points): 8 s on 16 vCPUs (AMD EPYC)."]}}